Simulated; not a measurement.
{"formula": "RbLiThSe3", "space_group": "Cmcm", "property": "relaxed structure and formation energy", "method": {"name": "r²SCAN+rVV10", "program": "our DFT code"}, "notes": ["A learned potential took the relaxation's first steps, and DFT finished it. No distortion of lower symmetry was looked for, except any that an order of spins or orbitals brings, so the crystal may be unstable against one.", "The values with spin–orbit coupling rest on a further run, with no atom moved. All the others leave it out. In our tests on ThN and ThTe, the coupling raised the formation energy by 0.01 eV per atom in our DFT code, but by 0.06 and 0.03 in VASP.", "The hull is built from a list of measured and predicted phases of these elements, in the same method. Most of those were relaxed by a learned potential and then loosely by DFT, which in a few left the potential's cell as it was.", "In our tests the cohesive energies of Th to Cm missed by up to 1 eV per atom.", "A label such as Se1 counts that element's sites, in the structure's order.", "The formation energy is relative to bcc Rb, bcc Li, fcc Th and trigonal Se.", "Our list of phases has no other structure of this formula, so none was compared.", "Thorium has no stable isotope, so this crystal is radioactive.", "The gap in r²SCAN+rVV10 is typically 20 to 30% too narrow, by our tests."], "values": {"formation_energy_eV_per_atom": -1.804, "energy_above_hull_meV_per_atom": 0, "cohesive_energy_eV_per_atom": 4.62, "band_gap_eV": 2.8, "gap_is_direct": true, "least_direct_gap_eV": 2.8, "density_g_per_cm3": 5.29, "volume_Å3_per_atom": 29.36, "magnetic_order": "none", "formation_energy_with_spin_orbit_eV_per_atom": -1.803, "band_gap_with_spin_orbit_eV": 2.76, "least_direct_gap_with_spin_orbit_eV": 2.8, "dimensions_of_bonding": 3, "is_polar": false, "nearest_neighbours_Å": {"Li–Se": 2.53, "Th–Se": 2.91, "Rb–Se": 3.46}, "neighbours": {"Rb": "8 Se (2 at 3.46, 4 at 3.62 and 2 at 3.80 Å)", "Li": "4 Se (2 at 2.53 and 2 at 2.57 Å) [LiSe₄ tetrahedron, angles 106 to 119°]", "Th": "6 Se at 2.91 Å [ThSe₆ octahedron, angles 84 to 96°]", "Se1": "2 Li at 2.57 Å (115° apart), 2 Th at 2.91 Å and 2 Rb at 3.46 Å", "Se2": "1 Li at 2.53 Å, 2 Th at 2.91 Å and 3 Rb (2 at 3.62 and 1 at 3.80 Å)"}, "shortest_distances_of_other_pairs_Å": {"Li–Th": 3.58, "Rb–Li": 3.86}, "lowest_mixture_of_other_formulas": [{"formula": "Rb2ThSe3", "space_group": "C2/m", "share_of_atoms": 0.417, "formation_energy_eV_per_atom": -1.828, "structure_is_from": "Alexandria"}, {"formula": "Rb2Th7Se15", "space_group": "P2_1/c", "share_of_atoms": 0.333, "formation_energy_eV_per_atom": -1.998}, {"formula": "Li2Se", "space_group": "Fm-3m", "share_of_atoms": 0.25, "formation_energy_eV_per_atom": -1.42, "structure_is_from": "the Materials Project"}], "energy_above_that_mixture_meV_per_atom": -21}, "structure": {"cell": {"a": 4.328, "b": 14.543, "c": 11.193}, "sites": [["Rb", "4c", 0, 0.2586, 0.25], ["Li", "4c", 0, 0.5387, 0.25], ["Th", "4a", 0, 0, 0], ["Se", "4c", 0, 0.9439, 0.25], ["Se", "8f", 0, 0.3728, 0.5555]], "relaxed_in": "r²SCAN+rVV10", "before_relaxation": {"source": "a calculated one from the Open Quantum Materials Database", "space_group": "Cmcm", "cell": {"a": 4.349, "b": 14.915, "c": 11.241}, "sites": [["Rb", "4c", 0, 0.2584, 0.25], ["Li", "4c", 0, 0.5372, 0.25], ["Th", "4a", 0, 0, 0], ["Se", "4c", 0, 0.9446, 0.25], ["Se", "8f", 0, 0.3755, 0.5553]]}}, "notes_on_the_results": {"notes": ["Through its 4 Se, Li shares edges with 4 Th, and corners with 2 Li (Li–Se–Li 115°). Through its 6 Se, Th shares edges with 4 Li and 2 Th, and corners with 2 Th (Th–Se–Th 148°). That count leaves out Rb.", "The relaxed crystal is itself among the listed phases, one from OQMD.", "No moments survive from a start with parallel spins.", "The band gap is direct, at the zone-boundary point k = (0, 1, 0). Here k is in the reciprocal axes of the conventional cell."], "on_the_method": {"known_error": "On compounds with a large volume per atom in our tests, it missed measured formation enthalpies by 0.06 eV per atom and volumes by 1.7% on average. Its competing phases and elements may have used any of our builds. Put on one zero, their energies agreed within 0.13 meV per atom in nine of ten, but about one magnetic run in fifty ended in another state."}}, "run_times": {"relaxation_and_ground_state": ["The learned potential PET-MAD, first guess at the structure, which DFT may not use (12 atoms): 10 s on 4 vCPUs (AMD EPYC).", "Our DFT code, r²SCAN+rVV10 single point, 3 runs (12 atoms): from 17 s (24 k-points) to 34 s (120 k-points) on 4 vCPUs (Intel Xeon), summing to 82 s.", "Our DFT code, r²SCAN+rVV10 relaxation (12 atoms, 24 k-points, 5 steps): 32 s on 4 vCPUs (Intel Xeon).", "Our DFT code, r²SCAN+rVV10 single point with band energies (12 atoms, 24 k-points, bands at 52 k-points): 6 s on 16 vCPUs (AMD EPYC).", "Our DFT code, r²SCAN+rVV10 single point with band energies, 2 runs (12 atoms, 24 k-points): 21 s (bands at 7 k-points) and 25 s (bands at 17 k-points) on 4 vCPUs (Intel Xeon).", "Our DFT code, r²SCAN+rVV10+SOC single point with band energies (12 atoms, 24 k-points, bands at 12 k-points): 15 s on 16 vCPUs (Intel Xeon).", "Together these used 17 vCPU-minutes."]}}